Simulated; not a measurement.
{"formula": "CuZn2TeO6", "space_group": "P2_1/c", "property": "Bader charges", "method": {"name": "r²SCAN+U (U = 3 eV on Cu), with Bader's analysis of the density", "program": "our DFT code", "known_error": "In our tests on over 100 crystals, our DFT code's and VASP's mean charges of an element differed by 0.01 e in the median, and by about 0.3 e at most, in perchlorates, where our DFT code's match a calculation with all the electrons."}, "notes": ["A Bader charge is not an oxidation state: in a salt it's usually smaller, and in an alloy it also counts how the atoms share the space.", "Our own script averages the atoms' charges, and gives any maximum of the density on a bond between two like atoms of a non-metal or metalloid to those atoms.", "The values leave out spin–orbit coupling.", "The remaining notes are on the crystal's structure and ground state.", "In our tests on ten oxides and oxychlorides of divalent Cu, the gap in r²SCAN with a U missed measured ones by 0.4 eV on average, and was from 1.0 too narrow to 0.4 too wide.", "r²SCAN+U can choose the wrong magnetic order, or give one to a crystal that really has none."], "structure": {"cell": {"a": 4.982, "b": 5.08, "c": 9.786, "beta": 120.32}, "sites": [["Cu", "2a", 0, 0, 0], ["Zn", "4e", 0.2501, 0.0346, 0.7345], ["Te", "2d", 0.5, 0, 0.5], ["O", "4e", 0.1561, 0.1134, 0.301], ["O", "4e", 0.235, 0.6906, 0.0532], ["O", "4e", 0.4198, 0.2054, 0.1044]], "relaxed_in": "r²SCAN+U (U = 3 eV on Cu)", "starting_structure": "a calculated one from the Alexandria database"}, "values": {"mean_charges_e": {"Cu": 1.26, "Zn": 1.39, "Te": 3.42, "O": -1.24}, "mean_basin_volumes_Å3": {"Cu": 10.0, "Zn": 9.2, "Te": 8.4, "O": 11.7}}, "ground_state": {"method": "r²SCAN+U", "program": "our DFT code", "energy_above_hull_meV_per_atom": 33, "magnetic_order": "antiferromagnetic"}, "run_times": {"this_property": ["Our DFT code, r²SCAN+U single point with Bader charges (40 atoms, 96 k-points, spin-polarised): 2.9 min on 16 vCPUs (AMD EPYC)."]}}